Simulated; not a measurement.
{"formula": "GaSb", "space_group": "P6_3mc", "property": "effective masses", "method": {"name": "r²SCAN+rVV10 without spin–orbit coupling or phonons, as the bare bands' conductivity masses, averaged over each edge's carriers at 300 K", "program": "The DFT code and BoltzTraP2 26.3.1", "known_error": "In our tests against HSE06 with spin–orbit coupling, r²SCAN's mean masses were 8% off for the electrons of 12 semiconductors and 13% off for the holes of nine, which were mostly too light."}, "notes": ["A carrier's mass is the harmonic mean over directions.", "The distance to the next band is the least at one k-point, among the states within 0.1 eV of the edge.", "Spin–orbit coupling on its heavy atoms can change the masses markedly.", "Spin–orbit coupling splits a degenerate valence top, and can make the holes' density-of-states mass lighter.", "The remaining notes are on the crystal's structure and ground state.", "The ground state's two gaps alone don't show whether spin–orbit coupling has inverted the bands.", "With spin–orbit coupling a gap in r²SCAN+rVV10 is usually too narrow, unless the bands are inverted, so it needn't be nearer the real one than the gap without."], "caution": "The crystal's structure or ground state is in some doubt; see the notes after the results.", "structure": {"cell": {"a": 4.301, "c": 7.094}, "sites": [["Ga", "2b", "1/3", "2/3", 0], ["Sb", "2b", "1/3", "2/3", 0.3737]], "relaxed_in": "r²SCAN+rVV10", "starting_structure": "a calculated one from the Materials Project"}, "values": {"electron_mass_mₑ": 0.12, "electron_masses_by_direction_mₑ": {"in the ab plane": 0.086, "along c": 0.97}, "electron_density_of_states_mass_mₑ": 0.19, "effective_density_of_conduction_states_at_300_K_per_cm3": 2.1e+18, "conduction_bottom_at": "Γ", "distance_to_the_next_conduction_band_eV": 0.09, "hole_mass_mₑ": 0.4, "hole_masses_by_direction_mₑ": {"in the ab plane": 0.35, "along c": 0.59}, "hole_density_of_states_mass_mₑ": 0.64, "effective_density_of_valence_states_at_300_K_per_cm3": 1.3e+19, "valence_top_at": "Γ", "distance_to_the_next_valence_band_eV": 0.0}, "measured": ["Measured on GaSb (phase not stated): electron mass 0.042 m_e (averaged effective mass).", "Measured on GaSb (F-43m): electron mass 0.042 m_e (averaged).", "Measured on GaSb (cubic, F-43m): electron mass 0.041 m_e.", "Measured on GaSb (F-43m): electron mass 0.041 m_e (300 K).", "Measured on GaSb (zincblende, F-43m): electron mass 0.042 m_e (300 K).", "Measured on GaSb (phase not stated): electron mass 0.042 m_e (weighted average over directions).", "Measured on GaSb (F-43m): electron mass 0.04 m_e (298 K).", "Measured on GaSb (F-43m): hole mass 0.06 m_e (smallest effective mass).", "Measured on GaSb (F-43m): hole mass 0.28 mₑ (of the heavy holes).", "Measured on GaSb (F-43m): hole mass 0.4 m_e (approximate).", "Measured on GaSb (F-43m): hole mass 0.28 m_e.", "Measured on GaSb (cubic, F-43m): hole mass 0.4 m_e."], "ground_state": {"method": "r²SCAN+rVV10", "program": "dft", "energy_above_hull_meV_per_atom": 12, "magnetic_order": "none"}, "notes_on_the_results": {"notes": ["Two bands meet at the valence top.", "The remaining notes are on the crystal's structure and ground state.", "The crystal lies 12 meV per atom above another structure of this formula, one from the Materials Project in space group F-43m.", "In r²SCAN+rVV10, a gap as narrow as this crystal's is often half the real one, or less."]}, "run_times": {"this_property": ["r²SCAN+rVV10 single point with band energies, 6 runs (4 atoms, 245 k-points): from 8 s (bands at 56 k-points) to 18 s (bands at 320 k-points) on 4 vCPUs, summing to 74 s.", "BoltzTraP2, band interpolation and Boltzmann transport (4 atoms, 5 bands, 396 irreducible k-points): 43 s on 4 vCPUs (AMD EPYC).", "Together these used 7.8 vCPU-minutes."]}}